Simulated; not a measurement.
{"formula": "FeNiPd4", "space_group": "Cmmm", "property": "optical response and colour of a metal", "method": {"name": "r²SCAN", "program": "dft", "known_error": "In our tests on 21 metals, its reflectance near 633 nm missed the measured one by 4 percentage points in the median, but by 19 to 28 in copper, TiN and AuAl₂, and in an earlier test by 38 in VN."}, "notes": ["The spectrum is that of independent particles, without local fields or spin–orbit coupling. The free electrons' damping isn't calculated, but taken as 0.1 eV. The transitions between bands are smeared by 0.1 eV, and their lifetimes, which would smooth peaks and dips, are left out.", "A reflectance is a flat surface's at normal incidence, and the colour is that of its mirror reflection in daylight. They and ε are means over polarisations. The film is free-standing and has that mean ε, and the sunlight is AM1.5G. The sphere is far smaller than the wavelength, and a value for a range is a mean over photon energy.", "These are the figures of the magnetic order that is given, and can change much with that order. The plasma energy and colour can be far off if the moments are false.", "The lowest plasmon is taken as the first energy at which ε₁ rises through zero with an ε₂ under 2, or under 5 if that zero is sharp.", "The remaining notes are on the crystal's structure and ground state.", "r²SCAN can give a metal moments that are too large, or that the real one lacks, and can choose the wrong order."], "structure": {"cell": {"a": 3.888, "b": 10.988, "c": 3.889}, "sites": [["Fe", "2a", 0, 0, 0], ["Ni", "2c", 0.5, 0, 0.5], ["Pd", "4i", 0, 0.344, 0], ["Pd", "4j", 0, 0.1576, 0.5]], "relaxed_in": "r²SCAN", "starting_structure": "a guess, made by putting other elements into another crystal's structure, and relaxing or resizing it with learned potentials"}, "values": {"unscreened_plasma_energy_of_free_electrons_eV": 5.85, "least_unscreened_plasma_energy_over_polarisations_eV": 5.37, "polarisation_of_plasmon_and_onset": "along a", "lowest_plasmon_eV": null, "interband_onset_eV": null, "reflectance_percent": {"450 nm": 65, "550 nm": 70, "633 nm": 69, "650 nm": 69}, "permittivity_at_633_nm": {"ε1": -14, "ε2": 26}, "interband_ε2": {"0.5 eV": 67, "0.75 eV": 45, "1 eV": 42, "1.25 eV": 41, "1.5 eV": 33, "2 eV": 25, "3 eV": 10, "5 eV": 5.0}, "plasmonic_quality_−ε1/ε2_at_633_nm": 0.54, "colour_CIELAB": {"L*": 87, "a*": -1, "b*": 3, "C*": 4}, "sunlight_absorbed_by_an_opaque_piece_percent": 29, "daylight_through_a_10_nm_film_percent": 18, "width_of_hyperbolic_range_eV": 0.0, "absorption_of_a_small_sphere_in_water_um2_per_um3": {"400 to 700 nm": 14, "700 to 1350 nm": 3.5}, "mean_interband_ε2_from_800_to_2500_nm": 43}, "ground_state": {"method": "r²SCAN", "program": "dft", "energy_above_hull_meV_per_atom": 0, "magnetic_order": "ferromagnetic"}, "notes_on_the_results": {"notes": ["The DFT code found the electrons' ground state again for the spectrum, with its own PAW datasets, at the structure that an earlier build had relaxed. The spectrum's ε₁ includes, at each photon energy, the part from the empty bands above those that are summed, and from the atoms' cores where their datasets allow that.", "The free electrons' plasma energy is 5.85 eV (6.2 along a, 5.4 along b and 5.9 along c). The plasmon is given for light polarised along a, where the crystal conducts best. That polarisation's ε₁ first rises through zero at 8.31 eV, but with an ε₂ of 2.0 that is too damped to count as a plasmon. With such a loss a zero counts only if its width is under a fifth of its energy, and this one's width is 5.44 eV. That polarisation has no plasmon up to 24 eV.", "For light polarised along a, the ε₂ of the transitions between bands is already over 1 at 0.3 eV, the lowest energy that is looked at, so no onset is given.", "At 633 nm, depending on the polarisation, it reflects 71% along a, 66% along b and 70% along c, a contrast of 5 points.", "The absorption of a small sphere of it in water has no strong, clear peak between 0.5 and 5 eV, but rises to 106 μm² per μm³ by 5 eV. The sphere's plasmon needs ε₁ near −3.5 and a small ε₂."]}, "run_times": {"this_property": ["r²SCAN single point with independent-particle optics (6 atoms, 972 k-points, 57 empty bands, k·p interpolation between the k-points, spin-polarised): 86 s on 16 vCPUs (Intel Xeon)."]}}